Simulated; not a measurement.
{"formula": "Ba3Sr4Ca", "space_group": "Immm", "property": "relaxed structure and formation energy", "method": {"name": "r²SCAN", "program": "dft", "known_error": "On alloys and other crystals with few anions or none in our tests, it missed measured formation enthalpies by 0.05 eV per atom and volumes by 1.5% on average. Its competing phases and elements may have used any of our builds. Put on one zero, their energies agreed within 0.13 meV per atom in nine of ten, but about one magnetic run in fifty ended in another state."}, "notes": ["A learned potential took the relaxation's first steps, and DFT finished it. No distortion of lower symmetry was looked for, except any that an order of spins or orbitals brings, so the crystal may be unstable against one.", "The hull is built from a list of measured and predicted phases of these elements, in the same method. Most of those were relaxed by a learned potential and then loosely by DFT, which in a few left the potential's cell as it was.", "The states at the Fermi level are averaged over about 0.1 eV.", "A label such as Ba1 counts that element's sites, in the structure's order.", "The formation energy is relative to bcc Ba, fcc Sr (ferromagnetic in r²SCAN, unlike the real metal; the moments lower that metal by about 8 meV per Sr atom) and fcc Ca.", "Our list of phases has no other structure of this formula, so none was compared."], "caution": "Some of these results are doubtful; see the notes after them.", "values": {"formation_energy_eV_per_atom": -0.008, "energy_above_hull_meV_per_atom": 6, "cohesive_energy_eV_per_atom": 1.93, "band_gap_eV": 0.0, "states_at_fermi_level_per_eV_per_atom": 0.6, "unenhanced_sommerfeld_coefficient_mJ_per_K2_per_mol_of_atoms": 1.41, "density_g_per_cm3": 2.84, "volume_Å3_per_atom": 58.56, "magnetic_order": "ferromagnetic", "kind_of_order_is_decided_in_this_method": false, "net_moment_μB_per_formula_unit": 0.3, "dimensions_of_bonding": 3, "is_polar": false, "nearest_neighbours_Å": {"Ba–Ca": 4.16, "Sr–Sr": 4.2}, "neighbours": {"Ba1": "4 Ca at 4.23 Å, 4 Sr at 4.32 Å and 6 Ba (4 at 4.82 and 2 at 4.88 Å)", "Ba2": "2 Ca at 4.16 Å, 8 Sr (4 at 4.23, 2 at 4.31 and 2 at 4.99 Å) and 4 Ba (2 at 4.82 and 2 at 4.88 Å)", "Sr1": "6 Sr (2 at 4.20 and 4 at 4.23 Å) and 4 Ba (2 at 4.31 and 2 at 4.99 Å) [4 more Sr at 4.82 to 4.88 Å]", "Sr2": "2 Sr at 4.20 Å and 6 Ba (4 at 4.23 and 2 at 4.32 Å)", "Ca": "8 Ba (4 at 4.16 and 4 at 4.23 Å) [cube]"}, "lowest_mixture_of_other_formulas": [{"formula": "BaSr", "space_group": "C2/m", "share_of_atoms": 0.455, "formation_energy_eV_per_atom": -0.016, "structure_is_by_analogy": true}, {"formula": "Sr2Ca", "space_group": "P-3m1", "share_of_atoms": 0.375, "formation_energy_eV_per_atom": -0.01, "structure_is_from": "our own calculations"}, {"formula": "Ba13Sr2", "space_group": "P-1", "share_of_atoms": 0.171, "formation_energy_eV_per_atom": -0.022, "structure_is_from": "Alexandria"}], "energy_above_that_mixture_meV_per_atom": 6}, "structure": {"cell": {"a": 4.885, "b": 6.902, "c": 27.792}, "sites": [["Ba", "2a", 0, 0, 0], ["Ba", "4j", 0.5, 0, 0.3787], ["Sr", "4i", 0, 0, 0.2508], ["Sr", "4j", 0.5, 0, 0.128], ["Ca", "2c", 0.5, 0.5, 0]], "relaxed_in": "r²SCAN", "before_relaxation": {"source": "a calculated one from the Alexandria database", "space_group": "Immm", "cell": {"a": 4.811, "b": 6.825, "c": 27.224}, "sites": [["Ba", "2a", 0, 0, 0], ["Ba", "4j", 0.5, 0, 0.3781], ["Sr", "4i", 0, 0, 0.2502], ["Sr", "4j", 0.5, 0, 0.1272], ["Ca", "2c", 0.5, 0.5, 0]]}}, "notes_on_the_results": {"notes": ["The relaxed crystal is itself among the listed phases, one from Alexandria.", "The magnetic order is undecided, since no order with opposed spins was tried. DFT often gives a metal weak moments that the real one lacks, so this one's may not be real."]}, "run_times": {"relaxation_and_ground_state": ["The learned potential PET-MAD, first guess at the structure, which DFT may not use (8 atoms): 14 s on 4 vCPUs (Intel Xeon).", "r²SCAN single point, 4 runs (8 atoms): from 13 s (80 k-points, light settings) to 2.4 min (80 k-points, spin-polarised, light settings) on 4 vCPUs, summing to 3.9 min.", "r²SCAN relaxation, 3 runs (8 atoms): from 14 s (240 k-points, 5 steps) to 60 s (240 k-points, spin-polarised, 4 steps) on 16 vCPUs (AMD EPYC), summing to 1.9 min.", "r²SCAN relaxation (8 atoms, 80 k-points, 6 steps): 31 s on 4 vCPUs (AMD EPYC 9R45).", "r²SCAN single point with band energies (8 atoms, 240 k-points, bands at 93 k-points, spin-polarised): 5 s on one H100 GPU.", "Together these used 49 vCPU-minutes and 5 s of an H100."]}}